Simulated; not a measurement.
{"formula": "ErFe3(BO3)4", "space_group": "R32", "property": "electric field gradients and quadrupole couplings", "method": {"name": "r²SCAN+U (U = 2.5 eV on Fe)", "program": "our DFT code", "known_error": "In our tests on 74 crystals, none a known magnet or with a U, 83 quadrupole couplings lay typically 10% from the measured ones, but small ones can be far off, and in four salts with nearly degenerate d orbitals Fe's Mössbauer splittings were mostly 1.6 to 3 times too large."}, "notes": ["The gradients are for atoms at rest. Vzz is the tensor's principal value of largest size. A coupling is the size of eQVzz/h, for the isotope's tabulated quadrupole moment Q (Stone, IAEA, INDC(NDS)-0833, 2021). A site's number counts its element's sites in the structure's order.", "The gradients are those of the magnetic state, whose order, uneven filling of the orbitals or slight distortion can give a site a gradient or an asymmetry that the structure's symmetry forbids. Where it makes a site's atoms differ, the largest is given. An NQR line leaves out the hyperfine field of that order, which would split it.", "Any hyperfine field from the 4f moments of Er is left out.", "The remaining notes are on the crystal's structure and ground state.", "Er is calculated as trivalent, with its 4f electrons held in the core, so their moment and levels are left out. Its PAW file is pslibrary's, regenerated with an added f projector that was set by agreement with VASP.", "In our tests on oxides, the gap in r²SCAN with a U missed measured ones by 0.5 eV on average, and was about as often too wide as too narrow.", "r²SCAN+U can choose the wrong magnetic order, or give one to a crystal that really has none."], "values": {"sites": {"Er": {"Vzz_1e21_V_per_m2": null}, "Fe": {"Vzz_1e21_V_per_m2": -1.89, "asymmetry": 0.41}, "B1": {"Vzz_1e21_V_per_m2": 2.85, "asymmetry": 0.0, "Vzz_axis": "along c", "isotope": "11B", "quadrupole_coupling_size_MHz": 2.79, "highest_NQR_line_MHz": 1.4}, "B2": {"Vzz_1e21_V_per_m2": 2.77, "asymmetry": 0.03, "Vzz_axis": "at 90° to its shortest bond (to O)", "isotope": "11B", "quadrupole_coupling_size_MHz": 2.72, "highest_NQR_line_MHz": 1.36}, "O1": {"Vzz_1e21_V_per_m2": -7.18, "asymmetry": 0.46, "isotope": "17O", "quadrupole_coupling_size_MHz": 4.45, "highest_NQR_line_MHz": 1.28}, "O2": {"Vzz_1e21_V_per_m2": -6.02, "asymmetry": 0.6, "isotope": "17O", "quadrupole_coupling_size_MHz": 3.72, "highest_NQR_line_MHz": 1.05}, "O3": {"Vzz_1e21_V_per_m2": -6.22, "asymmetry": 0.79, "isotope": "17O", "quadrupole_coupling_size_MHz": 3.85, "highest_NQR_line_MHz": 1.05}}}, "structure": {"cell": {"a": 9.535, "c": 7.555}, "sites": [["Er", "3a", 0, 0, 0], ["Fe", "9d", 0.4525, 0, 0], ["B", "3b", 0, 0, 0.5], ["B", "9e", 0.5492, 0, 0.5], ["O", "9e", 0.1439, 0, 0.5], ["O", "9e", 0.4058, 0, 0.5], ["O", "18f", 0.0223, 0.8144, 0.1794]], "relaxed_in": "r²SCAN+U (U = 2.5 eV on Fe)", "starting_structure": "a measured one from the Crystallography Open Database"}, "ground_state": {"method": "r²SCAN+U", "program": "our DFT code", "energy_above_hull_meV_per_atom": 23, "magnetic_order_without_4f_moments": "antiferromagnetic"}, "notes_on_the_results": {"notes": ["In 10²¹ V/m², Vzz comes out as −10.1 (asymmetry 0.00) at Er. That isn't given as a value, since the 4f electrons are frozen as a round shell, which leaves out their own gradient.", "By Löwdin's projections, B1's p orbital along the axis of Vzz holds 0.51 electrons, and the two across it 0.63 each on average; B2's p orbital along the axis of Vzz holds 0.51 electrons, and the two across it 0.64 each on average. These counts move charge from anions to cations, so they compare only between sites with like neighbours, and to about 0.03 electron. In our tests an imbalance of under 0.2 electron followed the gradient poorly."]}, "run_times": {"this_property": ["Our DFT code, r²SCAN+U single point with electric field gradients (40 atoms, 108 k-points, spin-polarised): 29 s on 16 vCPUs (AMD EPYC).", "Our DFT code, r²SCAN+U single point (40 atoms, 108 k-points, spin-polarised): 43 s on 16 vCPUs (AMD EPYC).", "Together these used 19 vCPU-minutes."]}}